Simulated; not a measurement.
{"formula": "Sb2Se", "space_group": "P1", "property": "electric field gradients and quadrupole couplings", "method": {"name": "r²SCAN+rVV10", "program": "dft", "known_error": "In our tests on 74 crystals, 83 quadrupole couplings of various elements lay typically 10% from the measured ones, and within 25% four times in five, though small ones can be far off."}, "notes": ["The gradients are for atoms at rest. Vzz is the tensor's principal value of largest size. A coupling is the size of eQVzz/h, for the isotope's tabulated quadrupole moment Q (Stone, IAEA, INDC(NDS)-0833, 2021). A site's number counts its element's sites in the structure's order.", "Spin–orbit coupling is left out, which can move the gradients at and beside Sb. In our tests it moved some heavy elements' by next to nothing, and Bi's in Bi₂Se₃ by over half.", "The remaining notes are on the crystal's structure and ground state.", "Without spin–orbit coupling, a narrow gap in r²SCAN+rVV10 of a compound of Sb, Te, Hg or Tl can be too wide as well as too narrow."], "caution": "Some of these results are doubtful; see the notes after them.", "values": {"sites": {"Sb1": {"Vzz_1e21_V_per_m2": -24.7, "asymmetry": 1.0, "isotope": "121Sb", "quadrupole_coupling_size_MHz": 324, "highest_NQR_line_MHz": 85.8}, "Sb2": {"Vzz_1e21_V_per_m2": -23.4, "asymmetry": 0.56, "Vzz_axis": "at 67° to its shortest bond (to Se)", "isotope": "121Sb", "quadrupole_coupling_size_MHz": 308, "highest_NQR_line_MHz": 87.5}, "Sb3": {"Vzz_1e21_V_per_m2": -13.7, "asymmetry": 0.3, "Vzz_axis": "at 72° to its shortest bond (to Sb)", "isotope": "121Sb", "quadrupole_coupling_size_MHz": 180, "highest_NQR_line_MHz": 53.1}, "Sb4": {"Vzz_1e21_V_per_m2": 23.0, "asymmetry": 0.74, "Vzz_axis": "towards a neighbouring Se", "isotope": "121Sb", "quadrupole_coupling_size_MHz": 301, "highest_NQR_line_MHz": 83.2}, "Se1": {"Vzz_1e21_V_per_m2": -35.8, "asymmetry": 0.19}, "Se2": {"Vzz_1e21_V_per_m2": -36.3, "asymmetry": 0.28}}}, "structure": {"cell": {"a": 4.593, "b": 6.267, "c": 7.783, "alpha": 66.85, "beta": 88.97, "gamma": 68.53}, "sites": [["Sb", "1a", 0, 0, 0], ["Sb", "1a", 0.0513, 0.8876, 0.5707], ["Sb", "1a", 0.3702, 0.0735, 0.2515], ["Sb", "1a", 0.8495, 0.5962, 0.278], ["Se", "1a", 0.2242, 0.4416, 0.5849], ["Se", "1a", 0.4572, 0.7296, 0.8675]], "relaxed_in": "r²SCAN+rVV10", "starting_structure": "a calculated one from the Alexandria database"}, "ground_state": {"method": "r²SCAN+rVV10", "program": "dft", "energy_above_hull_meV_per_atom": 98, "magnetic_order": "none"}, "notes_on_the_results": {"notes": ["By Löwdin's projections, Sb1's p orbital along the axis of Vzz holds 1.17 electrons, and the two across it 0.88 each on average; Sb2's p orbital along the axis of Vzz holds 1.11 electrons, and the two across it 0.82 each on average; Sb4's p orbital along the axis of Vzz holds 0.80 electrons, and the two across it 1.08 each on average. These counts move charge from anions to cations, so they compare only between sites with like neighbours, and to about 0.03 electron. In our tests such counts followed large changes of a gradient, but not always those of about 10%.", "Where the asymmetry is near 1, Vzz's sign and axis say little.", "The remaining notes are on the crystal's structure and ground state.", "Another structure of this formula, one built by analogy with a form of Sb₂Te, in space group P-3m1, lies 76 meV per atom below the crystal."]}, "run_times": {"this_property": ["r²SCAN+rVV10 single point with electric field gradients (6 atoms, 240 k-points): 14 s on 16 vCPUs (Intel Xeon).", "r²SCAN+rVV10 single point (6 atoms, 240 k-points): 10 s on 16 vCPUs (AMD EPYC).", "Together these used 6.4 vCPU-minutes."]}}